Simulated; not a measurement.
{"formula": "Ba4SrAu2O8", "space_group": "I4/mmm", "property": "orbital make-up of the electronic states", "method": {"name": "r²SCAN, with Löwdin's projections of the states", "program": "our DFT code", "known_error": "In our tests on 61 crystals, our DFT code and VASP agreed within 0.05 eV on a centre and 1 point on a share nine times in ten, but another choice of orbitals often changes a share by 10 to 60% of itself, and typically moves a centre by 0.1 eV, or by 0.3 for an early metal's d and 0.7 for a metal's p."}, "notes": ["Our DFT code projects the states on free atoms' orbitals, made orthogonal by Löwdin's method, and our own script averages over energy, so counts and shares are approximate.", "A shell's centre is the mean energy of the middle 80% of its filled states, over all its element's atoms, and its marks are the means around their 10% and 90% points. Its count includes its share of the bonds, so a formally empty shell has one too.", "What a shell has below the lowest energy that is counted, as in the 2s bands of N, O and F, is left out, so its count can be short.", "Energies are from the valence-band top, and states are counted down to −12 eV, or −17 for Ba 5p. A shell may have gaps between its marks, so its centre is a mean and needn't be a level. Weight in a distant band can pull a mark far out, and the centre too.", "The shares of the highest filled and the lowest empty state are means over any states that are degenerate with them. Those within 0.3 eV can differ, since a flatter band nearby can outweigh that state.", "The rest of the states lies in shells that aren't named, such as most elements' outer s, or in no orbital, as between the atoms. Most metals' empty p shells aren't projected on, so their neighbours' counts and shares take in part of that weight.", "The empty d shells of Ba and Sr are projected on for the shares, and not for the counts.", "The d shells of Ba and Sr are wide enough to take in part of the neighbours' states, so their weight in the filled states can be too high.", "These states are calculated without spin–orbit coupling, which would split Au 5d and Ba 5p.", "The remaining notes are on the crystal's structure and ground state.", "In our tests on compounds of Rh, Ir, Pd, Pt or Au with oxygen or a halogen, the gap in r²SCAN was typically 30 to 50% narrower than HSE06's, which may itself be too wide."], "structure": {"cell": {"a": 8.555, "c": 6.987}, "sites": [["Ba", "8h", 0.2773, 0.2773, 0], ["Sr", "2a", 0, 0, 0], ["Au", "4d", 0, 0.5, 0.25], ["O", "16n", 0, 0.2614, 0.231]], "relaxed_in": "r²SCAN", "starting_structure": "a calculated one, made by putting other elements into a structure from the Materials Project or the Crystallography Open Database and relaxing it with the learned potential PET-OMat"}, "values": {"filled_shells": {"Ba 5p": {"electrons_per_atom": 5.9, "centre_eV": -11.03, "lower_mark_eV": -11.5, "upper_mark_eV": -9.7}, "Au 5d": {"electrons_per_atom": 8.8, "centre_eV": -4.3, "lower_mark_eV": -5.5, "upper_mark_eV": -1.1}, "O 2p": {"electrons_per_atom": 5.2, "centre_eV": -1.95, "lower_mark_eV": -5.0, "upper_mark_eV": -0.5}}, "shares_within_0.3_eV_of_the_valence_band_top_percent": {"O 2p": 74, "Au 5d": 18, "Ba 5d": 2, "the rest": 5}, "shares_within_0.3_eV_of_the_conduction_band_bottom_percent": {"O 2p": 41, "Au 5d": 35, "Sr 4d": 5, "Ba 5d": 3, "the rest": 16}, "shares_of_the_highest_filled_state_percent": {"O 2p": 75, "Au 5d": 18, "Ba 5d": 1, "the rest": 7}, "shares_of_the_lowest_empty_state_percent": {"O 2p": 37, "Au 5d": 34, "Sr 4d": 9, "Ba 5d": 2, "the rest": 19}}, "ground_state": {"method": "r²SCAN", "program": "our DFT code", "energy_above_hull_meV_per_atom": 37, "magnetic_order": "none"}, "notes_on_the_results": {"notes": ["The highest energy at which Ba 5p holds most of the states is −10.23 eV, and the next band begins 4.35 eV above that."]}, "run_times": {"this_property": ["Our DFT code, r²SCAN single point with density of states, 2 runs (15 atoms, 5×5×5 k-mesh, 10×10×10 k-mesh for the density of states): 20 s each on 16 vCPUs (AMD EPYC).", "Of these, the runs added for the analysis of the shells (methods run: r²SCAN) used 5.3 vCPU-minutes.", "Of these, the runs added for the analysis of the band edges (methods run: r²SCAN) used 5.3 vCPU-minutes.", "A calculation may also rest on runs that weren't added for it."]}}